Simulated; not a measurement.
{"formula": "Sc4CoZn3", "space_group": "P4/mmm", "property": "Bader charges", "method": {"name": "r²SCAN, with Bader's analysis of the density", "program": "our DFT code", "known_error": "In our tests on over 100 crystals, our DFT code's and VASP's mean charges of an element differed by 0.01 e in the median, and by about 0.3 e at most, in perchlorates, where our DFT code's match a calculation with all the electrons."}, "notes": ["Sites are numbered by element in the order of the structure's list, and are given only where an element's atoms differ by 0.05 e or more.", "A Bader charge is not an oxidation state: in a salt it's usually smaller, and in an alloy it also counts how the atoms share the space.", "Our own script averages the atoms' charges, and gives any maximum of the density on a bond between two like atoms of a non-metal or metalloid to those atoms.", "Electrons between the atoms, as in an electride, count as an atom's unless the density has a maximum there.", "The remaining notes are on the crystal's structure and ground state.", "r²SCAN puts the magnetic metals Cr, Fe and Co too low in energy beside many of their compounds, so one that has been made can seem unstable, most of all where that element is among its competing phases.", "r²SCAN can give a metal moments that are too large, or that the real one lacks, and can choose the wrong order."], "structure": {"cell": {"a": 3.274, "c": 13.272}, "sites": [["Sc", "2g", 0, 0, 0.1135], ["Sc", "2g", 0, 0, 0.3721], ["Co", "1c", 0.5, 0.5, 0], ["Zn", "1d", 0.5, 0.5, 0.5], ["Zn", "2h", 0.5, 0.5, 0.2432]], "relaxed_in": "r²SCAN", "starting_structure": "a calculated one from the Alexandria database"}, "values": {"mean_charges_e": {"Sc": 1.45, "Co": -1.62, "Zn": -1.39}, "charges_of_unlike_sites_e": {"Zn1": -1.44, "Zn2": -1.36}, "mean_basin_volumes_Å3": {"Sc": 11.9, "Co": 22.4, "Zn": 24.0}}, "ground_state": {"method": "r²SCAN", "program": "our DFT code", "energy_above_hull_meV_per_atom": 3, "magnetic_order": "antiferromagnetic"}, "run_times": {"this_property": ["Our DFT code, r²SCAN single point with Bader charges (16 atoms, 338 k-points, spin-polarised): 47 s on 16 vCPUs (AMD EPYC)."]}}